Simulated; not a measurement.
{"formula": "YAuO2", "space_group": "R-3m", "property": "band gap under pressure", "method": {"name": "r²SCAN, from cells of slightly less and more volume with the shape and atoms relaxed, at 0 K", "program": "dft", "known_error": "In our tests of r²SCAN on nine mostly stiff crystals without moments, the gap's dE/d ln V was on average 1.0 eV from the measured one and its dE/dP 7 meV per GPa, though a soft crystal's error per GPa can be many times that."}, "notes": ["The slopes leave out spin–orbit coupling, which can change them.", "The remaining notes are on the crystal's structure and ground state.", "In our tests on compounds of Rh, Ir, Pd, Pt or Au with oxygen or a halogen, the gap in r²SCAN was typically 30 to 50% narrower than HSE06's, which may itself be too wide.", "With spin–orbit coupling a gap in r²SCAN is usually too narrow, so it needn't be nearer the real one than the gap without."], "structure": {"cell": {"a": 3.556, "c": 18.08}, "sites": [["Y", "3a", 0, 0, 0], ["Au", "3b", 0, 0, 0.5], ["O", "6c", 0, 0, 0.3883]], "relaxed_in": "r²SCAN", "starting_structure": "a calculated one from the Alexandria database"}, "values": {"gap_slope_with_pressure_meV_per_GPa": -16.0, "gap_slope_with_log_volume_eV": 1.93, "least_direct_gap_slope_with_log_volume_eV": 1.93, "hydrostatic_bulk_modulus_GPa": 120}, "ground_state": {"method": "r²SCAN", "program": "dft", "energy_above_hull_meV_per_atom": 60, "band_gap_eV": 3.02, "band_gap_with_spin_orbit_eV": 2.72, "magnetic_order": "none"}, "notes_on_the_results": {"notes": ["With 2% less and more volume (steps of 0.02 in ln V), and the shape and atoms relaxed, the pressure changes by +2.51 and −2.31 GPa, which is a bulk modulus of 120 GPa. Each 1% of volume changes a by 0.44% and c by 0.12%.", "The r²SCAN gap changes by −41 meV when squeezed and by +37 meV when stretched, so dE/d ln V is 1.93 eV and dE/dP is −16.0 meV per GPa.", "The gap stays direct, so the least direct gap has nearly the same slope."]}, "run_times": {"this_property": ["r²SCAN relaxation in a fixed cell, 5 runs (4 atoms, 578 k-points): from 7 s (2 steps) to 9 s (3 steps) on 4 vCPUs (AMD EPYC), summing to 41 s.", "r²SCAN single point with band energies, 3 runs (4 atoms, 196 k-points, bands at 36 k-points): 4 to 5 s each on 4 vCPUs (AMD EPYC), summing to 14 s.", "Together these used 3.7 vCPU-minutes."]}}